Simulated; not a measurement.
{"formula": "RbTlHg2Se4", "space_group": "I222", "property": "effective masses", "method": {"name": "r²SCAN+rVV10 without spin–orbit coupling or phonons, as the bare bands' conductivity masses, averaged over each edge's carriers at 300 K", "program": "The DFT code and BoltzTraP2 26.3.1", "known_error": "In our tests against HSE06 with spin–orbit coupling, r²SCAN's mean masses were 8% off for the electrons of 12 semiconductors and 13% off for the holes of nine, which were mostly too light."}, "notes": ["A carrier's mass is the harmonic mean over directions.", "The distance to the next band is the least at one k-point, among the states within 0.1 eV of the edge.", "Spin–orbit coupling on its heavy atoms can change the masses markedly.", "Coordinates of k are in the reciprocal axes of the conventional cell.", "The remaining notes are on the crystal's structure and ground state.", "The gap in r²SCAN+rVV10 is typically 20 to 30% too narrow, by our tests."], "structure": {"cell": {"a": 6.996, "b": 8.231, "c": 8.766}, "sites": [["Rb", "2a", 0, 0, 0], ["Tl", "2c", 0, 0, 0.5], ["Hg", "4j", 0, 0.5, 0.1822], ["Se", "8k", 0.2231, 0.187, 0.3247]], "relaxed_in": "r²SCAN+rVV10", "starting_structure": "a calculated one from the Alexandria database"}, "values": {"electron_mass_mₑ": 0.32, "electron_masses_by_direction_mₑ": {"along a": 0.2, "along b": 0.42, "along c": 0.5}, "electron_density_of_states_mass_mₑ": 0.34, "effective_density_of_conduction_states_at_300_K_per_cm3": 4.9e+18, "conduction_bottom_at": "Γ", "distance_to_the_next_conduction_band_eV": 1.59, "hole_mass_mₑ": 2.2, "hole_masses_by_direction_mₑ": {"along b": 1.6, "along a": 1.8, "along c": 6.7}, "hole_density_of_states_mass_mₑ": 4.3, "effective_density_of_valence_states_at_300_K_per_cm3": 2.2e+20, "valence_top_at": "near k = (0.5, 0, 0)", "distance_to_the_next_valence_band_eV": 0.09}, "ground_state": {"method": "r²SCAN+rVV10", "program": "dft", "energy_above_hull_meV_per_atom": 10, "magnetic_order": "none"}, "run_times": {"this_property": ["r²SCAN+rVV10 single point with band energies, 2 runs (8 atoms, 45 k-points): 8 s (bands at 1 k-point) and 18 s (bands at 46 k-points) on 4 vCPUs (AMD EPYC).", "r²SCAN+rVV10 single point with band energies, 5 runs (8 atoms, 45 k-points): from 8 s (bands at 80 k-points) to 41 s (bands at 320 k-points) on 16 vCPUs, summing to 1.9 min.", "BoltzTraP2, band interpolation and Boltzmann transport (8 atoms, 5 bands, 602 irreducible k-points): 19 s on 4 vCPUs (AMD EPYC).", "Together these used 34 vCPU-minutes."]}}